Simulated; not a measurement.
{"formula": "AgAu2GeTe4", "space_group": "I-42m", "property": "Mössbauer parameters", "of": {"nucleus": "197Au"}, "method": {"name": "r²SCAN+rVV10", "program": "dft", "known_error": "Those of linear gold(I) were 11 to 38% too small, and those of square-planar gold(III) up to 1.9 mm/s off, most of all where the measured one is near zero."}, "notes": ["Spin–orbit coupling is left out, which can move the gradients at and beside Au and Te. In our tests it moved some heavy elements' by next to nothing, and Bi's in Bi₂Se₃ by over half."], "structure": {"cell": {"a": 6.224, "c": 12.387}, "sites": [["Ag", "2a", 0, 0, 0], ["Au", "4d", 0, 0.5, 0.25], ["Ge", "2b", 0, 0, 0.5], ["Te", "8i", 0.2425, 0.2425, 0.3749]], "relaxed_in": "r²SCAN+rVV10", "starting_structure": "a calculated one from the Alexandria database"}, "values": {"sites": {"Au": {"isomer_shift_mm_per_s": null, "quadrupole_splitting_mm_per_s": -0.19, "Vzz_1e21_V_per_m2": -1.78, "asymmetry": 0, "Vzz_axis": "along c"}}}, "ground_state": {"method": "r²SCAN+rVV10", "program": "dft", "energy_above_hull_meV_per_atom": 67, "magnetic_order": "none"}, "notes_on_the_results": {"notes": ["The parameters are for atoms at rest. Velocities are for the γ ray of 77.3 keV. The splitting has the sign of eQVzz, for the ground level's tabulated quadrupole moment Q of +547 mb (Stone, IAEA, INDC(NDS)-0833, 2021).", "At Au the isomer shift comes out as +0.42 mm/s.", "By Löwdin's projections in the DFT code, Au's d orbitals hold 9.73 electrons, and dxy + dx²−y² − (dxz + dyz)/2 − dz² is 0.00, with z along the axis of Vzz. These counts move charge from anions to cations, so they compare only between sites with like neighbours, and to about 0.03 electron. A positive imbalance makes Vzz more positive, but uneven p orbitals, which aren't counted, often outweigh it.", "The isomer shift is against a source in Pt, from the density at the nucleus by a straight line that is fitted to the measured shifts of 12 sites. It misses those by nearly a fifth of their range, so the shift isn't given as a value."]}, "run_times": {"this_property": ["r²SCAN+rVV10 single point with electric field gradients (8 atoms, 2,025 k-points): 2.5 min on 4 vCPUs (Intel Xeon).", "r²SCAN+rVV10 single point with electric field gradients on a coarser k-mesh as a check (8 atoms, 800 k-points): 52 s on 4 vCPUs (Intel Xeon).", "r²SCAN+rVV10 single point (8 atoms, 392 k-points): 47 s on 4 vCPUs (AMD EPYC).", "Together these used 17 vCPU-minutes."]}}